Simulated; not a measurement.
{"formula": "CaNi2Cu10", "space_group": "Fmmm", "property": "relaxed structure and formation energy", "method": {"name": "r²SCAN", "program": "dft", "known_error": "On alloys and other crystals with few anions or none in our tests, it missed measured formation enthalpies by 0.05 eV per atom and volumes by 1.5% on average. Its competing phases and elements may have used any of our builds. Put on one zero, their energies agreed within 0.13 meV per atom in nine of ten, but about one magnetic run in fifty ended in another state."}, "notes": ["A learned potential took the relaxation's first steps, and DFT finished it. No distortion of lower symmetry was looked for, except any that an order of spins or orbitals brings, so the crystal may be unstable against one.", "The hull is built from a list of measured and predicted phases of these elements, in the same method. Most of those were relaxed by a learned potential and then loosely by DFT, which in a few left the potential's cell as it was.", "In our tests the cohesive energies of 22 transition metals missed by 0.4 eV per atom on average, and a compound carries its elements' errors in proportion.", "The states at the Fermi level are averaged over about 0.1 eV.", "A label such as Cu1 counts that element's sites, in the structure's order.", "The formation energy is relative to fcc Ca, ferromagnetic fcc Ni and fcc Cu.", "Our list of phases has no other structure of this formula, so none was compared."], "structure": {"cell": {"a": 4.753, "b": 11.766, "c": 11.836}, "sites": [["Ca", "4a", 0, 0, 0], ["Ni", "8d", 0.25, 0, 0.25], ["Cu", "8e", 0.25, 0.25, 0], ["Cu", "16m", 0, 0.1126, 0.3857], ["Cu", "16m", 0, 0.1754, 0.1789]], "relaxed_in": "r²SCAN", "before_relaxation": {"source": "a calculated one from the Alexandria database", "space_group": "Fmmm", "cell": {"a": 4.827, "b": 11.85, "c": 12.025}, "sites": [["Ca", "4a", 0, 0, 0], ["Ni", "8d", 0.25, 0, 0.25], ["Cu", "8e", 0.25, 0.25, 0], ["Cu", "16m", 0, 0.1119, 0.386], ["Cu", "16m", 0, 0.1751, 0.1784]]}}, "values": {"formation_energy_eV_per_atom": -0.028, "energy_above_hull_meV_per_atom": 26, "cohesive_energy_eV_per_atom": 3.9, "band_gap_eV": 0.0, "states_at_fermi_level_per_eV_per_atom": 0.39, "unenhanced_sommerfeld_coefficient_mJ_per_K2_per_mol_of_atoms": 0.91, "density_g_per_cm3": 7.96, "volume_Å3_per_atom": 12.73, "magnetic_order": "none", "dimensions_of_bonding": 3, "is_polar": false, "nearest_neighbours_Å": {"Cu–Cu": 2.38, "Ni–Ni": 2.38, "Ni–Cu": 2.4, "Ca–Cu": 2.96}, "neighbours": {"Ca": "16 Cu (4 at 2.96, 8 at 3.04 and 4 at 3.17 Å) and 4 Ni at 3.19 Å", "Ni": "2 Ni at 2.38 Å, 8 Cu (4 at 2.40 and 4 at 2.53 Å) and 2 Ca at 3.19 Å [icosahedron]", "Cu1": "10 Cu (2 at 2.38, 4 at 2.42 and 4 at 2.58 Å) and 2 Ca at 3.17 Å [icosahedron]", "Cu2": "2 Ni at 2.40 Å, 8 Cu at 2.42 to 2.71 Å and 2 Ca at 3.04 Å [distorted icosahedron]", "Cu3": "11 Cu at 2.43 to 2.95 Å, 2 Ni at 2.53 Å and 1 Ca at 2.96 Å"}, "lowest_mixture_of_other_formulas": [{"formula": "CaNiCu4", "space_group": "P-6m2", "share_of_atoms": 0.462, "formation_energy_eV_per_atom": -0.116, "structure_is_by_analogy": true}, {"formula": "Cu", "share_of_atoms": 0.462}, {"formula": "Ni", "share_of_atoms": 0.077}], "energy_above_that_mixture_meV_per_atom": 26}, "notes_on_the_results": {"notes": ["The relaxed crystal is itself among the listed phases, one from Alexandria.", "No lower state came from starting with parallel or opposed spins. The first, coarse run had moments, which died in the relaxation."]}, "run_times": {"relaxation_and_ground_state": ["The learned potential PET-OMat, first guess at the structure, which DFT may not use (13 atoms): 9 s on 4 vCPUs (AMD EPYC).", "r²SCAN single point, 6 runs (13 atoms): from 16 s (180 k-points, light settings) to 64 s (180 k-points, spin-polarised, light settings) on 4 vCPUs, summing to 3.1 min.", "r²SCAN single point, 6 runs: from 15 s (13 atoms, 648 k-points) to 90 s (26 atoms, 128 k-points, spin-polarised, light settings) on 16 vCPUs, summing to 3.8 min.", "r²SCAN relaxation, 3 runs (13 atoms): from 20 s (648 k-points, 4 steps) to 25 s (256 k-points, spin-polarised, 5 steps) on 16 vCPUs (AMD EPYC), summing to 69 s.", "r²SCAN single point with band energies (13 atoms, 256 k-points, bands at 218 k-points): 20 s on 16 vCPUs (AMD EPYC).", "Together these used 98 vCPU-minutes."]}}